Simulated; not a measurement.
{"subject": "Diffusion of one Zn adatom at an A step (with a square microfacet) of Mg(0001)", "series": ["Adatoms at an A step (with a square microfacet) of Mg(0001), in which the adatom changes", "Zn adatoms at an A step (with a square microfacet) of metals' close-packed faces, in which the substrate's metal changes"], "substrate": "The cell has Mg₁₀₈ and one adatom, in 9.53 × 22.60 Å at 90°, and is 26.3 Å high. It was cut from the hcp crystal (a = 3.177 Å in r²SCAN+rVV10, and r²SCAN+rVV10's c/a of 1.618), with close-packed rows along x, and its lowest 54 atoms are held. The slab is the vicinal (1 0 -1 8) face, whose straight steps have no kinks and lie only four or five rows apart. The clean slab was relaxed in each semilocal method, also from one random shake, which found nothing lower by over 0.02 eV. No other reconstruction was tried, whatever the real face does.", "method": {"r²SCAN+rVV10": "Plane-wave PAW in the DFT code, with a cutoff of 450 eV (the middle of a smooth one), 4 × 2 k-points shifted off Γ, Gaussian smearing of 0.15 eV extrapolated to zero, and a dipole correction. Sites and saddles were run without spin, unless a test of each found a lower magnetic state. Each site and saddle is converged to 0.03 eV/Å on DFT's own forces, and each saddle's DFT curvature along its path is negative or nearly zero, unless a doubt says otherwise. Forces had an SCF tolerance of 1e-6 eV an atom, which is looser than the default. Each energy had the default, and the program's search for lower electronic states.", "PBEsol": "Converged in the same way at its own lattice constant (-0.0%), with a cutoff of 420 eV. Its points began at r²SCAN+rVV10's, and it had no search of its own for other sites or paths.", "RPBE": "Converged in the same way at its own lattice constant (+1.7%), with a cutoff of 420 eV. r²SCAN+rVV10's points didn't give its barriers, so it had a search of its own, from those paths.", "search": "The learned potential PET-MAD-S v1.6.0, corrected to this case's 31 r²SCAN+rVV10 points, proposed the structures. From 22 unlike places it found 8 sites and traced 4 paths between sites, and 1 exchange with one surface atom, of which DFT followed the lowest if it came within about 0.6 eV of the hops. Every energy here is DFT's, but which sites a saddle joins, and the stability of each point in other directions, rest on that corrected potential.", "left_out": "The energies have no zero-point or thermal part, and no spin–orbit coupling. The cell is neutral, and the surface has no defects but those named."}, "known_errors": ["Against 5 measured barriers along steps, r²SCAN+rVV10's median error is 35% (0.27 eV), and against 10 measured Ehrlich–Schwoebel barriers it is 0.15 eV (120% of their mean size), with 0.68 eV the worst. PBEsol's are 39% and 136%, and RPBE's 30% and 98%. Always guessing the median measured value would err by 18% and 0.05 eV (44%), so both miss our marks. It was noticed afterwards that one measured descent probably counts from a trap at the step's brink. Counted so, r²SCAN+rVV10's median error falls to 0.10 eV (85%), which still misses. Real steps have kinks, at which descent can be easier. On flat faces, mostly of metals, r²SCAN+rVV10's barriers have a median error of 26% against 87 measurements, which misses our mark of 20%.", "Against 26 measured adsorption energies of metal atoms, nearly all on metals, r²SCAN+rVV10's median error is 26% (0.53 eV; always guessing the measured median gives 15%), and it binds too strongly in 21. That misses our mark of 10%.", "A harder search from other starts, begun on another potential, was made for 7 random cases of this sort (1 slower one had not ended, and may do worse). It changed none of 27 barriers by over 0.03 eV, and 1 more had a value in only one of the searches. Rearranged structures are only met by chance, and it met one over 0.1 eV below the usual search's lowest in none of those cases.", "In 4 random cases at steps, one more layer with a finer k-mesh and more vacuum changed barriers by a mean of 0.02 eV (4% of their mean size) and at most 0.05 eV, and adsorption energies by a mean of 0.01 eV (1% or less of their mean size) and at most 0.01 eV. It changed one case's Ehrlich–Schwoebel barriers by more, from +0.09 to -0.06 eV by a hop, and from -0.07 to -0.16 by exchange. Wider terraces weren't tried. "], "meanings": "An adsorption energy is from the clean slab and the free atom, and is negative where the atom binds. The terrace's hop runs along the step, between the first and second rows behind the edge's own. A barrier for descending counts from the lowest site at the brink, or from the terrace's if the brink has none. An Ehrlich–Schwoebel barrier is the descent's saddle less that of the terrace's hop. In an exchange the adatom takes the place of an atom of the edge, and pushes it out to the step's foot. Exchange on the terrace and along the foot isn't covered, though on some (100) faces it is the terrace's easier move. Here the descents count from the brink in RPBE, but from the terrace in r²SCAN+rVV10 and PBEsol, so those barriers aren't like for like.", "energies_eV": {"barrier for hopping on the terrace": {"r²SCAN+rVV10": 0.063, "PBEsol": 0.053, "RPBE": 0.035}, "barrier for hopping along the step's foot": {"r²SCAN+rVV10": 0.425, "PBEsol": 0.38, "RPBE": 0.293}, "barrier for descending by a hop": {"r²SCAN+rVV10": 0.099, "PBEsol": 0.1, "RPBE": 0.001}, "Ehrlich–Schwoebel barrier, by a hop": {"r²SCAN+rVV10": 0.036, "PBEsol": 0.046, "RPBE": -0.007}, "barrier for descending by exchange": {"r²SCAN+rVV10": 0.068, "PBEsol": 0.059, "RPBE": 0.011}, "Ehrlich–Schwoebel barrier, by exchange": {"r²SCAN+rVV10": 0.005, "PBEsol": 0.006, "RPBE": 0.003}, "energy at the step's foot, from the terrace": {"r²SCAN+rVV10": -0.884, "PBEsol": -0.812, "RPBE": -0.613}, "adsorption energy at the step's foot": {"r²SCAN+rVV10": -1.481, "PBEsol": -1.425, "RPBE": -0.814}}, "agreement_between_methods": ["The barrier for hopping along the step's foot spans 0.132 eV among these 3 methods, or 36% of their mean size.", "The adsorption energy at the step's foot spans 0.667 eV among these 3 methods, or 54% of their mean size.", "Of descent by a hop and descent by exchange, descent by exchange is lower in r²SCAN+rVV10 and PBEsol, while the two lie within 0.02 eV in RPBE."], "rates_per_second": {"about": "At 25, 100, 250 and 400 °C, for crossing one copy of that saddle from the site that its barrier counts from, by transition-state theory with no tunnelling or recrossing. Every method takes r²SCAN+rVV10's prefactors, which treat the adatom alone, on a held slab, as a quantum harmonic oscillator. The prefactors haven't been checked against measurements, and an error of 0.1 eV in a barrier changes a rate 49-fold at 25 °C and 5.6-fold at 400 °C.", "hopping on the terrace": {"prefactor": "1.4e12, 1.4e12, 1.4e12, 1.4e12 (from vibrations of 1.7, 1.8 and 2.5 THz at the site, and 2.1 and 2.5 THz across the saddle)", "note": "The barrier is under 3 kT from 25 °C in r²SCAN+rVV10, PBEsol and RPBE. The motion is then no longer by separate hops, and the rate is only a scale.", "r²SCAN+rVV10": "1.2e11, 2.0e11, 3.4e11, 4.7e11", "PBEsol": "1.8e11, 2.7e11, 4.3e11, 5.6e11", "RPBE": "3.6e11, 4.7e11, 6.4e11, 7.6e11", "fastest_over_slowest": "3, 2.4, 1.9, 1.6"}, "hopping along the step's foot": {"prefactor": "3.7e12, 3.7e12, 3.7e12, 3.7e12 (from vibrations of 2.7, 3.2 and 3.4 THz at the site, and 2.4 and 3.3 THz across the saddle)", "r²SCAN+rVV10": "2.4e5, 6.8e6, 3.0e8, 2.4e9", "PBEsol": "1.4e6, 2.7e7, 8.1e8, 5.3e9", "RPBE": "4.2e7, 4.1e8, 5.6e9, 2.4e10", "fastest_over_slowest": "1.7e2, 61, 19, 9.7"}, "descending by a hop": {"prefactor": "1.5e12, 1.5e12, 1.5e12, 1.5e12 (from vibrations of 1.7, 1.8 and 2.5 THz at the site, and 1.9 and 2.4 THz across the saddle)", "note": "The barrier is under 3 kT from 25 °C in RPBE, and from 250 °C in r²SCAN+rVV10 and PBEsol. The motion is then no longer by separate hops, and the rate is only a scale.", "r²SCAN+rVV10": "3.3e10, 7.1e10, 1.7e11, 2.8e11", "PBEsol": "3.1e10, 6.8e10, 1.7e11, 2.7e11", "RPBE": "1.5e12, 1.5e12, 1.5e12, 1.5e12", "fastest_over_slowest": "47, 22, 9, 5.5"}, "descending by exchange": {"prefactor": "1.4e12, 1.4e12, 1.4e12, 1.4e12 (assumed to be that for hopping on the terrace, so these rates may be tenfold off or more)", "note": "The barrier is under 3 kT from 25 °C in r²SCAN+rVV10, PBEsol and RPBE. The motion is then no longer by separate hops, and the rate is only a scale.", "r²SCAN+rVV10": "9.8e10, 1.7e11, 3.1e11, 4.3e11", "PBEsol": "1.4e11, 2.2e11, 3.7e11, 5.0e11", "RPBE": "9.0e11, 9.9e11, 1.1e12, 1.1e12", "fastest_over_slowest": "9.2, 5.9, 3.5, 2.7"}}, "sites_and_saddles_in_r²SCAN+rVV10": {"terrace site": {"nearest_neighbours_A": "2 Mg at 2.78, 1 Mg at 2.79", "distance_beyond_the_edge's_row_A": -4.51, "height_over_the_edge's_row_A": 2.08, "most_displaced_atom_of_the_slab": "Mg, by 0.09 Å", "adatom's_Hirshfeld_moment_muB": 0.0, "change_in_the_work_function_eV": 0.0, "atoms_around_the_adatom_A": "Zn 0.00 0.00 0.00; Mg 1.65 -0.37 -2.20; Mg -1.65 -0.37 -2.20; Mg 0.00 2.34 -1.52; Mg 0.00 -3.00 -2.66; Mg 3.17 2.26 -1.46; Mg -3.17 2.27 -1.46"}, "saddle on the terrace": {"energy_over_the_terrace_site_eV": 0.063, "nearest_neighbours_A": "1 Mg at 2.71, 1 Mg at 2.73, 1 Mg at 3.10", "distance_beyond_the_edge's_row_A": -3.89, "height_over_the_edge's_row_A": 2.09, "most_displaced_atom_of_the_slab": "Mg, by 0.18 Å", "adatom's_Hirshfeld_moment_muB": 0.0, "change_in_the_work_function_eV": 0.01, "adatom's_rough_share_of_the_motion_along_the_path": 0.95, "atoms_around_the_adatom_A": "Zn 0.00 0.00 0.00; Mg 0.61 -1.04 -2.43; Mg -1.12 1.78 -1.74; Mg 2.10 1.64 -1.59; Mg -2.57 -0.96 -2.20; Mg 0.53 4.27 -1.12; Mg 3.74 -0.97 -2.26"}, "saddle of the descent by a hop": {"energy_over_the_terrace_site_eV": 0.099, "nearest_neighbours_A": "2 Mg at 2.74", "distance_beyond_the_edge's_row_A": 0.36, "height_over_the_edge's_row_A": 2.1, "most_displaced_atom_of_the_slab": "Mg, by 0.11 Å", "adatom's_Hirshfeld_moment_muB": 0.0, "change_in_the_work_function_eV": -0.01, "adatom's_rough_share_of_the_motion_along_the_path": 0.95, "atoms_around_the_adatom_A": "Zn 0.00 0.00 0.00; Mg 1.68 0.18 -2.16; Mg -1.68 0.18 -2.16; Mg 0.00 -2.44 -2.63; Mg 0.00 0.02 -4.74; Mg 3.17 -2.48 -2.62; Mg -3.17 -2.48 -2.62"}, "saddle of the descent by exchange": {"energy_over_the_terrace_site_eV": 0.068, "nearest_neighbours_A": "2 Mg at 2.69, 1 Mg at 3.04", "distance_beyond_the_edge's_row_A": -2.88, "height_over_the_edge's_row_A": 2.01, "most_displaced_atom_of_the_slab": "Mg, by 0.20 Å", "adatom's_Hirshfeld_moment_muB": 0.0, "change_in_the_work_function_eV": 0.01, "adatom's_rough_share_of_the_motion_along_the_path": 0.91, "atoms_around_the_adatom_A": "Zn 0.00 0.00 0.00; Mg 1.72 0.71 -1.95; Mg -1.72 0.71 -1.95; Mg 0.00 -1.95 -2.33; Mg 0.00 3.13 -1.21; Mg 3.18 -1.97 -2.42; Mg -3.19 -1.97 -2.42"}, "site at the step's foot": {"energy_over_the_terrace_site_eV": -0.884, "nearest_neighbours_A": "2 Mg at 2.69, 2 Mg at 2.74, 1 Mg at 3.01", "distance_beyond_the_edge's_row_A": 2.32, "height_over_the_edge's_row_A": -0.47, "most_displaced_atom_of_the_slab": "Mg, by 0.20 Å", "adatom's_Hirshfeld_moment_muB": 0.0, "change_in_the_work_function_eV": 0.06, "atoms_around_the_adatom_A": "Zn 0.00 0.00 0.00; Mg 1.68 0.20 -2.09; Mg -1.69 0.20 -2.09; Mg 1.60 -2.23 0.02; Mg -1.60 -2.23 0.02; Mg 0.00 2.74 -1.26; Mg 0.00 -2.44 -2.68"}, "saddle along the step's foot": {"energy_over_the_terrace_site_eV": -0.459, "nearest_neighbours_A": "1 Mg at 2.63, 1 Mg at 2.82, 1 Mg at 3.04, 1 Mg at 3.05", "distance_beyond_the_edge's_row_A": 3.08, "height_over_the_edge's_row_A": -0.38, "most_displaced_atom_of_the_slab": "Mg, by 0.35 Å", "adatom's_Hirshfeld_moment_muB": 0.0, "change_in_the_work_function_eV": 0.05, "adatom's_rough_share_of_the_motion_along_the_path": 0.95, "atoms_around_the_adatom_A": "Zn 0.00 0.00 0.00; Mg -0.01 -0.56 -2.56; Mg -0.01 -2.81 -0.26; Mg 1.55 2.09 -1.56; Mg -1.57 2.09 -1.56; Mg 3.15 -0.53 -2.21; Mg -3.17 -0.53 -2.21"}}, "clean_surface": {"work_function_eV": {"r²SCAN+rVV10": 3.79, "PBEsol": 3.72, "RPBE": 3.6}}, "free_atom": {"moment_muB": {"r²SCAN+rVV10": 0.0, "PBEsol": 0.0, "RPBE": 0.0}}, "run_times": ["r²SCAN+rVV10 relaxation of a bulk metal in the DFT code (2 atoms): 15 s on 8 vCPUs (AMD EPYC).", "r²SCAN+rVV10 relaxation of a clean slab (108 atoms): 662 s on 16 vCPUs (Intel Xeon 6975P-C).", "search for sites and paths on the learned potential PET-MAD-S v1.6.0 (109 atoms): 348 s on 8 vCPUs (Intel Xeon).", "r²SCAN+rVV10 single points that steer the search in the DFT code, 6 runs (109 atoms): 13 to 21 s each on one H100.", "search for sites and paths on the learned potential PET-MAD-S v1.6.0, corrected to the DFT points so far, 8 runs (109 atoms): 155 to 676 s each on 8 vCPUs (AMD EPYC, Intel Xeon).", "r²SCAN+rVV10 points that settle a minimum, and its search for lower states, in the DFT code, 3 runs (109 atoms): 42 to 55 s each on one H100.", "r²SCAN+rVV10 points that settle a saddle, and its search for lower states, in the DFT code, 4 runs (109 atoms): 36 to 40 s each on one H100.", "r²SCAN+rVV10 single point of a clean slab, with the search for lower states, in the DFT code (108 atoms): 617 s on 16 vCPUs (AMD EPYC).", "r²SCAN+rVV10 states of a free atom in the DFT code (1 atoms): 23 s on 8 vCPUs (AMD EPYC).", "r²SCAN+rVV10 single points for the adatom's vibrations in the DFT code, 5 runs (109 atoms): 20 to 37 s each on one H100.", "PBEsol relaxation of a bulk metal in the DFT code (2 atoms): 7 s on 8 vCPUs (AMD EPYC).", "PBEsol relaxation of a clean slab, 2 runs (108 atoms): 31 to 399 s each on 16 vCPUs (AMD EPYC, AMD EPYC 9755).", "PBEsol single point of a clean slab, with the search for lower states, in the DFT code (108 atoms): 446 s on 16 vCPUs (Intel Xeon 6975P-C).", "PBEsol states of a free atom in the DFT code (1 atoms): 11 s on 8 vCPUs (AMD EPYC).", "PBEsol points that settle a minimum, and its search for lower states, in the DFT code, 2 runs (109 atoms): 22 to 26 s each on one H100.", "PBEsol points that settle a saddle, and its search for lower states, in the DFT code, 4 runs (109 atoms): 27 to 46 s each on one H100.", "RPBE relaxation of a bulk metal in the DFT code (2 atoms): 7 s on 8 vCPUs (AMD EPYC).", "RPBE relaxation of a clean slab, 2 runs (108 atoms): 67 to 487 s each on 16 vCPUs (Intel Xeon).", "RPBE single point of a clean slab, with the search for lower states, in the DFT code (108 atoms): 505 s on 16 vCPUs (AMD EPYC 9755).", "RPBE states of a free atom in the DFT code (1 atoms): 7 s on 8 vCPUs (AMD EPYC).", "RPBE points that settle a minimum, and its search for lower states, in the DFT code, 4 runs (109 atoms): 26 to 62 s each on one H100.", "RPBE points that settle a saddle, and its search for lower states, in the DFT code, 5 runs (109 atoms): 27 to 40 s each on one H100.", "RPBE single points that steer the search in the DFT code, 2 runs (109 atoms): 14 to 16 s each on one H100."]}